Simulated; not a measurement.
{"formula": "CuVO3", "space_group": "R-3", "property": "point defect", "of": {"defect": "Mn on Cu's site"}, "method": {"name": "HSE06 supercell at one k-point, with the atoms held where r²SCAN left them after a search in PBEsol, and corrected for its size", "program": "VASP 6.6.1, with our DFT code for the band gap and the permittivities, and pydefect 0.10.1 for the correction", "known_error": "Twelve levels of V to Ni in five semiconductors, none an oxide or halide, lay 0.2 eV too near the valence band on average and up to 0.75."}, "notes": ["Charges from +4 to −2 were calculated, in a supercell of 80 atoms whose images lie 9.9 Å apart. There, at one mean-value k-point, away from Γ, VASP relaxed 36 defect structures with PBEsol, and then, with r²SCAN, the best at each charge that the defect held. A relaxation stops, often at its first step in the second functional, once it is predicted to gain under 4 meV more in the first or 8 meV in the second, and that gain is counted. One that runs out of steps may have up to 50 meV left. The size correction (after Kumagai and Oba) uses a static permittivity of 17 to 46 by axis.", "The remaining notes are on the crystal's structure and ground state.", "r²SCAN puts Cu's and Ag's filled d levels too high, so such a compound's gap is typically 0.8 to 1.5 eV too narrow, and can close."], "caution": "Some of these results are doubtful; see the notes after them.", "structure": {"cell": {"a": 4.929, "c": 14.059}, "sites": [["Cu", "6c", 0, 0, 0.1415], ["V", "6c", 0, 0, 0.3552], ["O", "18f", 0.0078, 0.37, 0.9237]], "relaxed_in": "r²SCAN", "starting_structure": "a calculated one from the Materials Project"}, "values": {"stable_charges": null, "transition_levels": null}, "ground_state": {"method": "r²SCAN", "program": "our DFT code", "energy_above_hull_meV_per_atom": 0, "magnetic_order": "none"}, "notes_on_the_results": {"notes": ["VASP then ran HSE06 on four of the defect's structures and on the perfect cell, with the atoms held. Those are the states that were stable in r²SCAN or might become so, and the hybrid hasn't tested any other charge. The valence-band top is the perfect cell's highest level, moved by r²SCAN's step from its k-point to the true top, and the gap of 1.5 eV is HSE06's by our DFT code.", "Its levels in HSE06 aren't settled, since not every run finished soundly.", "Counting from the valence-band top, the study from r²SCAN's energies, in the same gap, has (+1/−2) unsettled at 1.27 eV. Not all of that study's levels are settled.", "These further numbers aren't settled. By HSE06's own states, at +1 and 0, (+1/0) lies 0.41 eV below the conduction-band bottom."]}, "run_times": {"this_property": ["Our DFT code, r²SCAN single point (10 atoms, 98 k-points): 5 s on 4 vCPUs (AMD EPYC).", "Our DFT code, HSE06 single point with band energies (10 atoms, 196 k-points, bands at 6 k-points): 85 s on 16 vCPUs (AMD EPYC).", "Our DFT code, r²SCAN single point with band energies (10 atoms, 200 k-points, bands at 4 k-points): 5 s on 4 vCPUs (AMD EPYC).", "Our DFT code, r²SCAN DFPT Γ-point phonons, permittivity and Born charges with their ground state (10 atoms, 432 k-points, further k-points of its own for the field's response): 3.4 min on 4 vCPUs (Intel Xeon Platinum 8259CL).", "pydefect, finite-size charge corrections, 37 runs: 2 to 3 s each on 4 vCPUs, summing to 87 s.", "Its runs, timed or not, include those on the perfect crystal, and the semilocal search for the defect's structures."]}}